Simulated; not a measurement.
{"series": "Core levels after adsorption of compounds of Zr on bare C54-TiSi₂(001)", "what_changes": "the ligands", "about": "These values are gathered from the members' own records, and the series may have further members that aren't given here. A pair of members is compared in the methods that have both. The methods disagree on it if two put it in opposite orders, each by more than any stated margin, and it's otherwise too close to tell if one is within that margin. Signs are counted likewise. A percentage is null where the mean size is within the margin. Agreement between methods doesn't show that they're right.", "quantities": [{"quantity": "Zr 3d5/2 binding energy from the Fermi level, in eV", "methods_and_checks": ["Plane-wave PAW DFT in VASP 6.6.1, as the difference of total energies with and without a core hole, corrected on a surface for the hole's periodic images. Each functional takes the same structure, which r²SCAN+rVV10 in our DFT code relaxed, mostly from a learned potential's proposal. Each element's binding energies are tied to one measured line, so the functionals' agreement on their size shows little, and it's their changes between members that test them. The runs have a frozen core, and on our test molecules r²SCAN's 2p shifts of Al, Si, P and S were on average 6 to 7% larger than all-electron PySCF's, by up to 0.6 eV, and some metals' were off by as large a share or more. A small shift whose initial- and final-state parts nearly cancel can be off by a larger one. A member with unlike atoms of an element gives the sort that its note names. Unless the quantity names an element, that atom can be of another element from one member to the next, as the one that binds comes first. Outside metals each face has its own zero, its vacuum level, so a change of binding energy between faces includes that of their potentials, and spectra wouldn't show it as it stands. Members can differ in their site and coverage, and their own records have the known errors."], "members": [{"member": "ZrCl4", "note": "3d5/2 of Zr in ZrCl4, bonded to 4 Cl, and to 2 Si and 2 Ti of the surface; its own record has a doubt; its sort is unchecked against measurements", "r²SCAN": 179.73, "RPBE": 179.66, "PBEsol": 179.62}, {"member": "Zr(NMe2)4", "note": "3d5/2 of Zr in Zr(NMe2)4, bonded to 4 N, and to Si of the surface; its sort is unchecked against measurements", "r²SCAN": 180.53, "RPBE": 180.37, "PBEsol": 180.29}, {"member": "ZrCp(NMe2)3", "note": "3d5/2 of Zr in ZrCp(NMe2)3, bonded to 3 N and 5 C, and to Si of the surface; its sort is unchecked against measurements", "r²SCAN": 181.06, "RPBE": 180.89, "PBEsol": 180.83}, {"member": "Zr(NEtMe)4", "note": "3d5/2 of Zr in Zr(NEtMe)4, bonded to 4 N, and to 2 Si of the surface; its sort is unchecked against measurements", "r²SCAN": 180.1, "RPBE": 179.96, "PBEsol": 179.86}], "agreement": {"margin": 0.1, "all methods": {"on_each_member's_sign": {"agree": 4, "disagree": 0}, "on_each_pair's_order": {"agree": 6, "disagree": 0}}, "RPBE against r²SCAN": {"on_each_member's_sign": {"agree": 4, "disagree": 0}, "on_each_pair's_order": {"agree": 6, "disagree": 0}, "mean_difference": -0.135, "mean_absolute_difference_as_percent_of_the_mean_size": 0.1, "mean_absolute_difference_in_changes_between_members_as_percent_of_their_mean_size": 7.2}, "PBEsol against r²SCAN": {"on_each_member's_sign": {"agree": 4, "disagree": 0}, "on_each_pair's_order": {"agree": 6, "disagree": 0}, "mean_difference": -0.205, "mean_absolute_difference_as_percent_of_the_mean_size": 0.1, "mean_absolute_difference_in_changes_between_members_as_percent_of_their_mean_size": 9.0}}}, {"quantity": "shift of the named atom's line from the free molecule's, in eV", "methods_and_checks": ["Plane-wave PAW DFT in VASP 6.6.1, as the difference of total energies with and without a core hole, corrected on a surface for the hole's periodic images. Each functional takes the same structure, which r²SCAN+rVV10 in our DFT code relaxed, mostly from a learned potential's proposal. Each element's binding energies are tied to one measured line, so the functionals' agreement on their size shows little, and it's their changes between members that test them. The runs have a frozen core, and on our test molecules r²SCAN's 2p shifts of Al, Si, P and S were on average 6 to 7% larger than all-electron PySCF's, by up to 0.6 eV, and some metals' were off by as large a share or more. A small shift whose initial- and final-state parts nearly cancel can be off by a larger one. A member with unlike atoms of an element gives the sort that its note names. Unless the quantity names an element, that atom can be of another element from one member to the next, as the one that binds comes first. Outside metals each face has its own zero, its vacuum level, so a change of binding energy between faces includes that of their potentials, and spectra wouldn't show it as it stands. Members can differ in their site and coverage, and their own records have the known errors."], "members": [{"member": "ZrCl4", "note": "3d5/2 of Zr in ZrCl4, bonded to 4 Cl, and to 2 Si and 2 Ti of the surface; counted from free ZrCl4's Zr bonded to 4 Cl; its own record has a doubt; its sort is unchecked against measurements", "r²SCAN": -5.86, "RPBE": -5.67, "PBEsol": -5.49}, {"member": "Zr(NMe2)4", "note": "3d5/2 of Zr in Zr(NMe2)4, bonded to 4 N, and to Si of the surface; counted from free Zr(NMe2)4's Zr bonded to 4 N; its sort is unchecked against measurements", "r²SCAN": -0.93, "RPBE": -1.0, "PBEsol": -0.8}, {"member": "ZrCp(NMe2)3", "note": "3d5/2 of Zr in ZrCp(NMe2)3, bonded to 3 N and 5 C, and to Si of the surface; counted from free ZrCp(NMe2)3's Zr bonded to 3 N and 5 C; its sort is unchecked against measurements", "r²SCAN": -0.64, "RPBE": -0.7, "PBEsol": -0.52}, {"member": "Zr(NEtMe)4", "note": "3d5/2 of Zr in Zr(NEtMe)4, bonded to 4 N, and to 2 Si of the surface; counted from free Zr(NEtMe)4's Zr bonded to 4 N; its sort is unchecked against measurements", "r²SCAN": -1.29, "RPBE": -1.33, "PBEsol": -1.16}], "agreement": {"margin": 0.1, "all methods": {"on_each_member's_sign": {"agree": 4, "disagree": 0}, "on_each_pair's_order": {"agree": 6, "disagree": 0}}, "RPBE against r²SCAN": {"on_each_member's_sign": {"agree": 4, "disagree": 0}, "on_each_pair's_order": {"agree": 6, "disagree": 0}, "mean_difference": 0.005, "mean_absolute_difference_as_percent_of_the_mean_size": 4.1, "mean_absolute_difference_in_changes_between_members_as_percent_of_their_mean_size": 5.0}, "PBEsol against r²SCAN": {"on_each_member's_sign": {"agree": 4, "disagree": 0}, "on_each_pair's_order": {"agree": 6, "disagree": 0}, "mean_difference": 0.188, "mean_absolute_difference_as_percent_of_the_mean_size": 8.6, "mean_absolute_difference_in_changes_between_members_as_percent_of_their_mean_size": 4.7}}}, {"quantity": "shift from the substrate's own line, of a surface atom that the species has changed, in eV", "methods_and_checks": ["Plane-wave PAW DFT in VASP 6.6.1, as the difference of total energies with and without a core hole, corrected on a surface for the hole's periodic images. Each functional takes the same structure, which r²SCAN+rVV10 in our DFT code relaxed, mostly from a learned potential's proposal. Each element's binding energies are tied to one measured line, so the functionals' agreement on their size shows little, and it's their changes between members that test them. The runs have a frozen core, and on our test molecules r²SCAN's 2p shifts of Al, Si, P and S were on average 6 to 7% larger than all-electron PySCF's, by up to 0.6 eV, and some metals' were off by as large a share or more. A small shift whose initial- and final-state parts nearly cancel can be off by a larger one. A member with unlike atoms of an element gives the sort that its note names. Unless the quantity names an element, that atom can be of another element from one member to the next, as the one that binds comes first. Outside metals each face has its own zero, its vacuum level, so a change of binding energy between faces includes that of their potentials, and spectra wouldn't show it as it stands. Members can differ in their site and coverage, and their own records have the known errors."], "members": [{"member": "ZrCl4", "note": "2p3/2 of surface Ti bonded to 8 Si, and to Cl and Zr of the species; its own record has a doubt; its sort is unchecked against measurements", "r²SCAN": 0.61, "RPBE": 0.56, "PBEsol": 0.56}, {"member": "Zr(NMe2)4", "note": "2p3/2 of surface Ti bonded to 7 Si, and to N of the species; its sort is unchecked against measurements", "r²SCAN": 0.72, "RPBE": 0.66, "PBEsol": 0.67}, {"member": "ZrCp(NMe2)3", "note": "2p3/2 of surface Ti bonded to 7 Si, and to N of the species; its sort is unchecked against measurements", "r²SCAN": 0.78, "RPBE": 0.72, "PBEsol": 0.72}, {"member": "Zr(NEtMe)4", "note": "2p3/2 of surface Ti bonded to 7 Si, and to N of the species; its sort is unchecked against measurements", "r²SCAN": 0.72, "RPBE": 0.67, "PBEsol": 0.67}], "agreement": {"margin": 0.1, "all methods": {"on_each_member's_sign": {"agree": 4, "disagree": 0}, "on_each_pair's_order": {"agree": 2, "disagree": 0, "too_close_to_tell": 4}}, "RPBE against r²SCAN": {"on_each_member's_sign": {"agree": 4, "disagree": 0}, "on_each_pair's_order": {"agree": 2, "disagree": 0, "too_close_to_tell": 4}, "mean_difference": -0.055, "mean_absolute_difference_as_percent_of_the_mean_size": 7.8, "mean_absolute_difference_in_changes_between_members_as_percent_of_their_mean_size": null}, "PBEsol against r²SCAN": {"on_each_member's_sign": {"agree": 4, "disagree": 0}, "on_each_pair's_order": {"agree": 3, "disagree": 0, "too_close_to_tell": 3}, "mean_difference": -0.0525, "mean_absolute_difference_as_percent_of_the_mean_size": 7.4, "mean_absolute_difference_in_changes_between_members_as_percent_of_their_mean_size": null}}}, {"quantity": "N 1s binding energy from the Fermi level, in eV", "methods_and_checks": ["Plane-wave PAW DFT in VASP 6.6.1, as the difference of total energies with and without a core hole, corrected on a surface for the hole's periodic images. Each functional takes the same structure, which r²SCAN+rVV10 in our DFT code relaxed, mostly from a learned potential's proposal. Each element's binding energies are tied to one measured line, so the functionals' agreement on their size shows little, and it's their changes between members that test them. The runs have a frozen core, and on our test molecules r²SCAN's 2p shifts of Al, Si, P and S were on average 6 to 7% larger than all-electron PySCF's, by up to 0.6 eV, and some metals' were off by as large a share or more. A small shift whose initial- and final-state parts nearly cancel can be off by a larger one. A member with unlike atoms of an element gives the sort that its note names. Unless the quantity names an element, that atom can be of another element from one member to the next, as the one that binds comes first. Outside metals each face has its own zero, its vacuum level, so a change of binding energy between faces includes that of their potentials, and spectra wouldn't show it as it stands. Members can differ in their site and coverage, and their own records have the known errors."], "members": [{"member": "Zr(NMe2)4", "note": "1s of N in Zr(NMe2)4, bonded to 2 C and Zr, and to Ti of the surface; its sort is unchecked against measurements", "r²SCAN": 398.75, "RPBE": 398.72, "PBEsol": 398.87}, {"member": "ZrCp(NMe2)3", "note": "1s of N in ZrCp(NMe2)3, bonded to 2 C and Zr, and to Ti of the surface; its sort is unchecked against measurements", "r²SCAN": 398.81, "RPBE": 398.77, "PBEsol": 398.93}, {"member": "Zr(NEtMe)4", "note": "1s of N in Zr(NEtMe)4, bonded to 2 C and Zr, and to Ti of the surface; its sort is unchecked against measurements", "r²SCAN": 397.95, "RPBE": 397.95, "PBEsol": 398.11}], "agreement": {"margin": 0.1, "all methods": {"on_each_member's_sign": {"agree": 3, "disagree": 0}, "on_each_pair's_order": {"agree": 2, "disagree": 0, "too_close_to_tell": 1}}, "RPBE against r²SCAN": {"on_each_member's_sign": {"agree": 3, "disagree": 0}, "on_each_pair's_order": {"agree": 2, "disagree": 0, "too_close_to_tell": 1}, "mean_difference": -0.0233, "mean_absolute_difference_as_percent_of_the_mean_size": 0.0, "mean_absolute_difference_in_changes_between_members_as_percent_of_their_mean_size": 4.7}, "PBEsol against r²SCAN": {"on_each_member's_sign": {"agree": 3, "disagree": 0}, "on_each_pair's_order": {"agree": 2, "disagree": 0, "too_close_to_tell": 1}, "mean_difference": 0.133, "mean_absolute_difference_as_percent_of_the_mean_size": 0.0, "mean_absolute_difference_in_changes_between_members_as_percent_of_their_mean_size": 4.7}}}, {"quantity": "C 1s binding energy from the Fermi level, in eV", "methods_and_checks": ["Plane-wave PAW DFT in VASP 6.6.1, as the difference of total energies with and without a core hole, corrected on a surface for the hole's periodic images. Each functional takes the same structure, which r²SCAN+rVV10 in our DFT code relaxed, mostly from a learned potential's proposal. Each element's binding energies are tied to one measured line, so the functionals' agreement on their size shows little, and it's their changes between members that test them. The runs have a frozen core, and on our test molecules r²SCAN's 2p shifts of Al, Si, P and S were on average 6 to 7% larger than all-electron PySCF's, by up to 0.6 eV, and some metals' were off by as large a share or more. A small shift whose initial- and final-state parts nearly cancel can be off by a larger one. A member with unlike atoms of an element gives the sort that its note names. Unless the quantity names an element, that atom can be of another element from one member to the next, as the one that binds comes first. Outside metals each face has its own zero, its vacuum level, so a change of binding energy between faces includes that of their potentials, and spectra wouldn't show it as it stands. Members can differ in their site and coverage, and their own records have the known errors."], "members": [{"member": "Zr(NMe2)4", "note": "1s of C in Zr(NMe2)4, bonded to 3 H and N; its sort is unchecked against measurements", "r²SCAN": 285.92, "RPBE": 285.85, "PBEsol": 285.81}, {"member": "ZrCp(NMe2)3", "note": "1s of C in ZrCp(NMe2)3, bonded to 3 H and N; its sort is unchecked against measurements", "r²SCAN": 285.93, "RPBE": 285.85, "PBEsol": 285.81}, {"member": "Zr(NEtMe)4", "note": "1s of C in Zr(NEtMe)4, bonded to 3 H and C, and to Ti of the surface; its sort is unchecked against measurements", "r²SCAN": 285.16, "RPBE": 285.12, "PBEsol": 285.11}], "agreement": {"margin": 0.1, "all methods": {"on_each_member's_sign": {"agree": 3, "disagree": 0}, "on_each_pair's_order": {"agree": 2, "disagree": 0, "too_close_to_tell": 1}}, "RPBE against r²SCAN": {"on_each_member's_sign": {"agree": 3, "disagree": 0}, "on_each_pair's_order": {"agree": 2, "disagree": 0, "too_close_to_tell": 1}, "mean_difference": -0.0633, "mean_absolute_difference_as_percent_of_the_mean_size": 0.0, "mean_absolute_difference_in_changes_between_members_as_percent_of_their_mean_size": 5.2}, "PBEsol against r²SCAN": {"on_each_member's_sign": {"agree": 3, "disagree": 0}, "on_each_pair's_order": {"agree": 2, "disagree": 0, "too_close_to_tell": 1}, "mean_difference": -0.0933, "mean_absolute_difference_as_percent_of_the_mean_size": 0.0, "mean_absolute_difference_in_changes_between_members_as_percent_of_their_mean_size": 9.1}}}]}